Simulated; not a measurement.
{"formula": "TbCoSi2", "space_group": "Cmcm", "property": "Bader charges", "method": {"name": "r²SCAN, with Bader's analysis of the density", "program": "our DFT code", "known_error": "In our tests on ten compounds of lanthanides with 4f in the core, our DFT code's charge on the lanthanide was 0.03 to 0.08 e higher than VASP's, and no other element's differed by more."}, "notes": ["Sites are numbered by element in the order of the structure's list, and are given only where an element's atoms differ by 0.05 e or more.", "A Bader charge is not an oxidation state: in a salt it's usually smaller, and in an alloy it also counts how the atoms share the space.", "Our own script averages the atoms' charges, and gives any maximum of the density on a bond between two like atoms of a non-metal or metalloid to those atoms.", "Electrons between the atoms, as in an electride, count as an atom's unless the density has a maximum there.", "The remaining notes are on the crystal's structure and ground state.", "Tb is calculated as trivalent, with its 4f electrons held in the core, so their moment and levels are left out. Its PAW file is pslibrary's, regenerated with an added f projector that was set by agreement with VASP."], "structure": {"cell": {"a": 4.027, "b": 16.182, "c": 3.963}, "sites": [["Tb", "4c", 0, 0.1086, 0.25], ["Co", "4c", 0, 0.3204, 0.25], ["Si", "4c", 0, 0.4568, 0.25], ["Si", "4c", 0, 0.7501, 0.25]], "relaxed_in": "r²SCAN", "starting_structure": "a measured one from the Crystallography Open Database"}, "values": {"mean_charges_e": {"Tb": 1.58, "Co": -0.99, "Si": -0.29}, "charges_of_unlike_sites_e": {"Si1": -0.68, "Si2": 0.09}, "mean_basin_volumes_Å3": {"Tb": 16.1, "Co": 14.6, "Si": 16.9}}, "ground_state": {"method": "r²SCAN", "program": "our DFT code", "energy_above_hull_meV_per_atom": 0, "magnetic_order_without_4f_moments": "none"}, "run_times": {"this_property": ["Our DFT code, r²SCAN single point with Bader charges (8 atoms, 672 k-points): 32 s on 4 vCPUs (AMD EPYC)."]}}